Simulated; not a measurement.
{"film": "amorphous In–Ga–Zn oxide (In:Ga:Zn = 2:3:1)", "defect": "an oxygen vacancy", "method": "Plane-wave PAW DFT in VASP 6.6.1, with the potentials In_d, Ga_d_GW, Zn, O and H, at 450 eV, in a periodic amorphous cell of about 72 metal atoms, made self-consistent at the one k-point (¼, ¼, ¼). Each run begins with a rough one in PBEsol, which in a charged cell gives a BRMIX warning, as it starts from neutral atoms. Every run is a single point at a structure that r²SCAN relaxed in our DFT code, in a cell that a learned potential had quenched. A defect's structure is a minimum from a search about one site. It needn't be the lowest there, nor its charge the stable one. The cell has one defect for about 100 O, and a uniform background cancels any charge. Its O are matched to the perfect film's by the least movement, which also names any vacant site, and a distance from the defect is from the nearest of that site and its H. r²SCAN and LAK are meta-GGAs, and HSE06 is a screened hybrid. A shift is a core electron's binding energy, as XPS sees it, less its element's mean in the perfect cell. An initial-state shift has no hole, and is that of the depth of r²SCAN's 1s level, for the metals too. A shift with the hole comes from the cost in total energy of taking an electron from one atom's O 1s, In 3d, Ga 2p or Zn 2p shell and out of the cell, while the valence electrons relax, without spin, and the atoms and the other core electrons are held. That cost less the 1s level's depth is set against its mean over eight O, or two atoms of that metal, drawn at random from the perfect cell, and the difference is added to the initial-state shift. A defect's cell is aligned with the perfect one on the levels of the half of the atoms that lie furthest from the defect. The atoms described are any hydroxyl's O, the nearest metal to any H on metal and, where electrons are trapped, the nearby metal or pair of metals whose spheres gain most s electrons in r²SCAN. Beside an H, those must also match the metals that hold the electrons in our DFT code. If that leaves no O or no metal, the most changed one is added, which is that within 4 Å whose 1s level the defect moves most, up or down. In, Ga and Zn count as bonded to O within 2.65, 2.35 and 2.5 Å, and to H within 2.45, 2.2 and 2.25, and H to O within 1.3.", "film's_making": "The film is modelled by 8 cubic, periodic and stoichiometric cells of 174 atoms, with no surface and no hydrogen of their own. A learned potential cooled each from a melt, at 10 K/ps from 1,900 to 700 K, at no pressure. r²SCAN relaxed the cells to zero pressure, though a cube keeps a shear stress of about 1 GPa, and aged them: it put a vacancy (neutral, and +2) or a proton at each O, or a hydride beside each metal atom, relaxed, undid that and relaxed again, and kept any form that was over 0.04 eV lower with no O–O or metal–metal bond. A wider search can still find lower ones. A sputtered or ALD film isn't made so, and its structure may differ.", "known_errors": "An initial-state shift can have the wrong sign beside a defect: in our first 450 or so defects, r²SCAN's hole added 0.4 to 1.0 eV at a hydroxyl, and took 0.3 to 1.0 eV from a metal with trapped electrons, 0.2 ± 0.1 from a hydride's metal and 0.1 ± 0.2 from an O beside a vacancy. Beside a charged defect that was alone, with no free carriers, the shifts would be roughly 0.2 eV higher for each positive charge and lower for each negative one, which can be 100% of them, and that isn't added. The few drawn atoms leave the zero of the shifts with a hole unsure by about 0.04 eV, or 8% of a shift of 0.5 eV. In five defects' cells, a cutoff of 600 eV or four k-points moved r²SCAN's shifts by at most 0.01 eV, or 2% of their mean size. Between gases, such shifts were within about 5% of those of PySCF with all electrons, though each metal had only two or three gases. No larger cell was tried, and no second code has repeated a film.", "lab_check": "Against hydroxyls' measured O 1s shifts in eight crystalline hydroxides and oxyhydroxides, r²SCAN's were 14% (0.16 eV) off on average, mostly too small, which passes our bar of 25%. LAK's and HSE06's were 12% off. In amorphous InGaZnO₄, ZnGa₂O₄ and ZnAl₂O₄, seven separations of O 1s from a metal's line, less the same in that metal's own oxide, were 92% (0.23 eV) off in r²SCAN, which misses that bar, though the sources themselves scatter by 0.1 to 0.3 eV. The shifts of metal–metal bonds in GaSe and InSe had the right sign and were 33% too small, but are too few for a test. No shift at a vacancy or a hydride was checked.", "series": "XPS shifts: oxygen vacancies in amorphous In–Ga–Zn oxide (In:Ga:Zn = 2:3:1)", "cell": {"name": "cell 6, site 116", "atoms_with_no_defect": "In24 Ga36 Zn12 O102", "side_Å": 13.13, "film's_density_g/cm³": 5.81}, "charge": "+2", "metals_about_the_vacant_site_in_the_perfect_film": "Ga2Zn", "atoms_within_4_Å_of_the_defect_or_described_below,_by_their_numbers_in_this_cell,_xyz_in_Å": "the vacant site: 0.00 0.00 0.00; Ga 43: -0.81 -1.46 0.20; O 154: 0.20 -1.24 -1.31; O 90: -0.28 1.78 -1.31; Ga 52: 0.64 0.30 -2.15; Zn 63: -0.40 2.40 0.50; O 77: -2.46 -0.62 0.51; O 167: -0.04 -2.09 1.74; O 95: 0.68 2.23 2.14; O 102: 2.44 0.80 -1.90; O 126: 2.71 -1.74 0.38; O 87: -2.12 2.03 1.51; Ga 30: 1.80 -2.24 1.85; O 166: -1.76 -2.99 -0.26; Zn 67: -0.96 1.66 3.18; O 98: 3.28 0.70 1.61; Ga 48: -3.44 0.70 1.31; O 156: -2.93 -1.16 -2.19; In 18: 1.94 0.93 3.22; Zn 62: 2.24 2.66 -1.78; Ga 41: -3.39 -1.91 -0.59", "about_this_form": ["The film doesn't go back once this defect is undone, so its changes include a lasting rearrangement."], "atoms": [{"line": "O 1s of atom 126", "is": "the most changed O within 4 Å", "neighbours_(and_how_many_O_each_metal_has)": "Ga at 1.80 Å (4 O), In at 2.09 Å (5 O), In at 2.15 Å (5 O)", "from_the_defect_Å": 3.24, "in_the_perfect_film": "Ga at 1.84 Å (4 O), Ga at 1.97 Å (4 O), In at 2.20 Å (5 O), In at 2.29 Å (6 O)", "moved_from_there_Å": 0.16, "initial-state_shift_in_r²SCAN_eV": 0.12, "of_which_the_change_from_the_perfect_film_eV": -0.64, "shift_with_the_hole_eV": {"r²SCAN": 0.11, "LAK": 0.11, "HSE06": 0.12}}, {"line": "Ga 2p of atom 30", "is": "the most changed metal within 4 Å", "neighbours": "O at 1.80, 1.85, 1.85 and 1.86 Å; nearest metal In at 2.98 Å", "from_the_defect_Å": 3.42, "in_the_perfect_film": "O at 1.82, 1.82, 1.84 and 1.87 Å; nearest metal In at 2.95 Å", "moved_from_there_Å": 0.12, "initial-state_shift_in_r²SCAN_eV": 0.01, "of_which_the_change_from_the_perfect_film_eV": -0.29, "shift_with_the_hole_eV": {"r²SCAN": -0.01, "LAK": -0.02, "HSE06": -0.02}}], "other_atoms_within_4_Å": {"columns": "the atom (and its neighbours), its distance from the defect in Å, its initial-state shift in r²SCAN, and the change in that from the perfect film, in eV", "rows": ["Ga 43 (4 O) 1.68 0.03 -0.01", "O 154 (Ga2, was In2Ga) 1.82 -0.08 0.09", "O 90 (InGaZn, was InGaZn2) 2.23 0.34 -0.17", "Ga 52 (4 O) 2.27 0.35 -0.06", "Zn 63 (4 O) 2.49 0.34 0.27", "O 77 (Ga3) 2.59 0.22 -0.07", "O 167 (InGa2) 2.72 0.31 -0.21", "O 95 (In2Zn2) 3.16 -0.16 0.12", "O 102 (Ga2Zn) 3.19 0.45 -0.14", "O 87 (GaZn3) 3.30 0.58 -0.02", "O 166 (InGa2) 3.48 -0.16 0.07", "Zn 67 (4 O) 3.71 -0.01 0.01", "O 98 (In2Ga) 3.72 -0.08 0.31", "Ga 48 (4 O) 3.75 0.13 0.03", "O 156 (GaZn2) 3.84 -0.59 -0.11", "In 18 (5 O) 3.87 0.04 0.13", "Zn 62 (4 O) 3.91 0.22 0.15", "Ga 41 (5 O) 3.93 -0.41 0.06"]}, "initial-state_shifts_in_r²SCAN_of_the_cell's_101_O": {"mean_change_from_the_perfect_film_of_the_11_within_4_Å_eV": -0.07, "greatest_eV": {"here": 1.09, "at_the_same_sites_in_the_perfect_film": 1.09}, "number_over_+0.8_eV": {"here": 1, "at_the_same_sites_in_the_perfect_film": 1}}, "rough_addition_to_the_shifts_beside_the_defect_if_it_were_alone,_with_no_background_or_free_carriers,_as_a_point_charge_in_the_film's_calculated_static_permittivity_eV": 0.39, "mean_seconds_for_one_hole_on_16_vCPUs,_with_the_last_two_starting_from_r²SCAN's_orbitals": {"the start in PBEsol": 325, "r²SCAN": 520, "LAK": 573, "HSE06": 3402}, "run_times": ["r²SCAN ground state, with core levels and field gradients, in VASP, 2 runs (173 to 174 atoms): 623 to 814 s each on 16 vCPUs (AMD EPYC, Intel Xeon).", "single points with a core hole in r²SCAN, then LAK, then HSE06, in VASP, 2 runs (173 atoms): 4,736 to 4,909 s each on 16 vCPUs (AMD EPYC).", "LAK ground state, with core levels and field gradients, in VASP (173 atoms): 890 s on 16 vCPUs (Intel Xeon).", "HSE06 ground state, with core levels and field gradients, in VASP (173 atoms): 3,041 s on 16 vCPUs (Intel Xeon)."]}